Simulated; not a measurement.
{"formula": "MnAu6Al", "space_group": "I4/mmm", "property": "magnetic moments under pressure", "method": {"name": "r²SCAN, from cells of slightly less and more volume with the shape and atoms relaxed, at 0 K", "program": "dft", "known_error": "In our tests of r²SCAN on three strongly magnetic metals, the net moment's fall with pressure was within 12% of the measured one in two of them, but three times too small in YFe₂, and in 29 crystals whose d ln m/d ln V was 1 or more, another meta-GGA found no magnetic order in half, and typically differed by a factor of two in the rest."}, "notes": ["The values leave out spin–orbit coupling.", "The remaining notes are on the crystal's structure and ground state.", "r²SCAN can give a metal moments that are too large, or that the real one lacks, and can choose the wrong order."], "structure": {"cell": {"a": 4.577, "c": 12.843}, "sites": [["Mn", "2a", 0, 0, 0], ["Au", "4e", 0, 0, 0.2495], ["Au", "8g", 0, 0.5, 0.1146], ["Al", "2b", 0, 0, 0.5]], "relaxed_in": "r²SCAN", "starting_structure": "a calculated one from the Alexandria database"}, "values": {"log_moment_slope_with_log_volume": null, "hydrostatic_bulk_modulus_GPa": null}, "ground_state": {"method": "r²SCAN", "program": "dft", "energy_above_hull_meV_per_atom": 28, "magnetic_order": "ferromagnetic"}, "notes_on_the_results": {"notes": ["Under pressure the cell has a strain that costs next to nothing, so no slope is given.", "The remaining notes are on the crystal's structure and ground state.", "The crystal's relaxation began in space group Fmmm with 8 atoms in the primitive cell, and ended within 0.03 Å of the higher symmetry of space group I4/mmm."]}, "run_times": {"this_property": ["r²SCAN relaxation in a fixed cell, 3 runs (8 atoms, 800 k-points, spin-polarised, 3 steps): 18 to 33 s each on 16 vCPUs, summing to 72 s."]}}